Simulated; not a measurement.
{"formula": "LaRhBi3", "space_group": "Pbcm", "property": "Bader charges", "method": {"name": "r²SCAN+rVV10, with Bader's analysis of the density", "program": "our DFT code", "known_error": "In our tests on over 100 crystals, our DFT code's and VASP's mean charges of an element differed by 0.01 e in the median, and by about 0.3 e at most, in perchlorates, where our DFT code's match a calculation with all the electrons."}, "notes": ["Sites are numbered by element in the order of the structure's list, and are given only where an element's atoms differ by 0.05 e or more.", "A Bader charge is not an oxidation state: in a salt it's usually smaller, and in an alloy it also counts how the atoms share the space.", "Our own script averages the atoms' charges, and gives any maximum of the density on a bond between two like atoms of a non-metal or metalloid to those atoms.", "Electrons between the atoms, as in an electride, count as an atom's unless the density has a maximum there.", "The values leave out spin–orbit coupling."], "values": {"mean_charges_e": {"La": 1.43, "Rh": -0.54, "Bi": -0.3}, "charges_of_unlike_sites_e": {"Bi1": -0.56, "Bi2": -0.59, "Bi3": 0.26}, "mean_basin_volumes_Å3": {"La": 23.6, "Rh": 19.4, "Bi": 30.9}}, "structure": {"cell": {"a": 13.302, "b": 6.465, "c": 6.306}, "sites": [["La", "4d", 0.1975, 0.0025, 0.25], ["Rh", "4c", 0.4038, 0.25, 0], ["Bi", "4c", 0.0011, 0.25, 0], ["Bi", "4d", 0.277, 0.4994, 0.25], ["Bi", "4d", 0.4422, 0.8992, 0.25]], "relaxed_in": "r²SCAN+rVV10", "starting_structure": "a calculated one from the Alexandria database"}, "ground_state": {"method": "r²SCAN+rVV10", "program": "our DFT code", "energy_above_hull_meV_per_atom": 31, "magnetic_order": "none"}, "run_times": {"this_property": ["Our DFT code, r²SCAN+rVV10 single point with Bader charges (20 atoms, 180 k-points): 56 s on 16 vCPUs (Intel Xeon)."]}}